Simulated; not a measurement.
{"formula": "Cs3Na3Bi2", "space_group": "P3m1", "property": "band gap", "method": {"name": "HSE06, without phonons or spin–orbit coupling, but for the values that name the coupling", "program": "dft", "known_error": "In our tests on 27 semiconductors to which it gave under 1 eV, HSE06 missed the measured gap by 0.2 eV on average."}, "notes": ["The change that spin–orbit coupling makes to the gap is from HSE06 made self-consistent with it.", "In our tests on 16 gaps under 4 eV, HSE06 with the coupling was 0.2 eV narrower than measured on average, and it can be 1 eV narrower in an ionic crystal."], "caution": "Some of these results are doubtful; see the notes after them.", "structure": {"cell": {"a": 5.683, "c": 12.607}, "sites": [["Cs", "1a", 0, 0, 0], ["Cs", "1a", 0, 0, 0.3303], ["Cs", "1b", "1/3", "2/3", 0.5048], ["Na", "1b", "1/3", "2/3", 0.7943], ["Na", "1c", "2/3", "1/3", 0.1646], ["Na", "1c", "2/3", "1/3", 0.7028], ["Bi", "1a", 0, 0, 0.6867], ["Bi", "1b", "1/3", "2/3", 0.1715]], "relaxed_in": "r²SCAN+rVV10", "starting_structure": "a calculated one from the Open Quantum Materials Database"}, "values": {"band_gap_eV": 0.31, "gap_type": "direct", "valence_top_at": "Γ", "conduction_bottom_at": "Γ", "least_direct_gap_eV": 0.31, "band_gap_with_spin_orbit_eV": 0.0}, "ground_state": {"method": "r²SCAN+rVV10", "program": "dft", "energy_above_hull_meV_per_atom": 43, "band_gap_eV": 0.22, "band_gap_with_spin_orbit_eV": 0.0, "magnetic_order": "none"}, "notes_on_the_results": {"notes": ["With the coupling, any gap is under 0.05 eV.", "The remaining notes are on the crystal's structure and ground state.", "Spin–orbit coupling takes the ground state's density of states at the Fermi level from 0.00 to 0.03 per eV per atom."]}, "run_times": {"this_property": ["HSE06 single point with band energies, 9 runs (8 atoms): from 9 s (18 k-points, bands at 2 k-points) to 74 s (75 k-points, bands at 5 k-points) on 16 vCPUs, summing to 4.7 min.", "HSE06+SOC single point with band energies, 3 runs (8 atoms, 36 k-points): from 3.5 min (bands at 1 k-point) to 9.4 min (bands at 6 k-points) on 16 vCPUs (Intel Xeon), summing to 19 min.", "Together these used 6.4 vCPU-hours."]}}